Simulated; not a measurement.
{"material": "Fm-3m Fe₃Si(110) on I4/mcm Fe₂B(101)", "family": "joints between two conductors", "design": {"substrate": "Fe2B", "film": "Fe3Si", "fit": 1}, "method": "One abrupt interface between two stoichiometric slabs in vacuum, at 0 K, with the film strained to the substrate. Indices are on the axes of each space group's standard setting. Each crystal was relaxed beforehand in r²SCAN+rVV10 in VASP. The learned potential PET-MAD ranked its faces and endings, and with D3 chose the arrangement, and but for magnetic metals and some other magnets set the film's thinning and inner displacements and each slab's far face, which DFT holds as they are. r²SCAN+rVV10 in our DFT code (PAW, 480 eV, dipole correction) relaxed up to 6 Å on each side of the interface, and the same atoms of each slab alone, for up to three pairs of endings. The values are those of the pair with the highest work of separation less the cost of its two cuts, which is the potential's less what the bare slabs gain in DFT.", "check_against_measurements": {"summary": "The works were compared with published values for 30 pairs. The 6 pairs of solid elements, whose values rest on estimated surface energies, were 0.27 J/m² off (root mean square), but the 24 of a metal on a carbide, nitride or boride, mostly measured as liquid drops and then raised by 28% (the median by which the solid metals' calculated surface energies exceed their liquids' measured surface tensions), were 1.3 J/m² too high on average, and their differences hardly beat predicting none (1.15 against 1.26 J/m²). The work functions of 41 faces, nearly all of elements, were 0.31 eV off, and 0.11 eV too low on average. Works between other compounds, and the distance, are unchecked. About a fifth of the library was added after this comparison: most of its magnets, ordered alloys and semimetals, every crystal of over 24 atoms, and those with Pr, Nd or a noble gas.", "properties": {"work of separation": {"bar": "missed, with an error in a change of 1.18 J/m², against a bar of 0.45 and 1.44 for predicting no change", "least_change_taken_as_resolved": "1.45 J/m²"}, "contact potential": {"bar": "missed, with an error in a change of 0.41 eV, against a bar of 0.30 and 0.82 for predicting no change", "least_change_taken_as_resolved": "0.45 eV"}}}, "warnings": ["r²SCAN often makes a magnetic metal's moments too large, as it may Fe₃Si's.", "Only one relative direction of the two magnets' spins was tried, with their net moments parallel.", "Nothing tests how far the two crystals would react in time, or whether this interface could be grown. Other faces, endings or oxygen contents can give very different values."], "substrate": {"formula": "Fe2B", "space_group": "I4/mcm", "lattice_lengths_A": [5.081, 5.081, 4.226], "face": "(101)", "cells_in_the_ending": 1, "outer_planes_before_relaxing": "FeB, Fe at 0.5 Å, FeB at 1.8 Å, Fe at 2.2 Å", "on_the_relaxed_bare_face": "each element's outermost atom lies at a depth of 0.0 Å for Fe and 0.4 Å for B", "bare_work_function_eV": 4.23}, "film": {"formula": "Fe3Si", "space_group": "Fm-3m", "lattice_lengths_A": [5.609, 5.609, 5.609], "face": "(110)", "cells_in_the_ending": 1, "outer_planes_before_relaxing": "Fe₃Si, Fe₃Si at 2.0 Å", "on_the_relaxed_bare_face": "each element's outermost atom lies at a depth of 0.0 Å for Fe and 0.1 Å for Si", "note": "The lattice lengths are the unstrained crystal's, and the bare levels the strained film's.", "bare_work_function_eV": 4.79}, "fit": "3 cells of Fe₃Si(110) on 4 of Fe₂B(101), with [1-1-2] along [10-1], in 67.2 Å² and 156 atoms; the film is strained by +4.6% and −3.8% in the plane and −0.4% along its normal", "values": {"work_of_separation_J_per_m2": 4.12, "shortest_distance_across_A": 2.1, "contact_potential_eV": 0.56}, "standard_errors": {}, "definitions": {"work_of_separation_J_per_m2": "The energy to part the interface into two relaxed slabs, with the film still strained.", "shortest_distance_across_A": "The shortest distance between an atom of the substrate and one of the film.", "contact_potential_eV": "The film's work function less the substrate's, on the bare faces that join."}, "search": ["the learned potential PET-MAD, with D3's dispersion, relaxed 32 placings, and has a work of separation of 5.44 J/m² for this one", "Fe₂B ends, before relaxing and in one cell of its face, in FeB, Fe at 0.5 Å, FeB at 1.8 Å, Fe at 2.2 Å", "Fe₃Si ends, before relaxing and in one cell of its face, in Fe₃Si, Fe₃Si at 2.0 Å", "the potential has no spin, and was given Cr in place of Fe", "in the search, ferromagnetic Fe₂B kept its bulk's structure throughout", "in the search, magnetic Fe₃Si kept its bulk's structure throughout"], "other_endings": [], "bonding": "shortest distance across 2.10 Å (Fe–B, the film's atom first); contacts within 1.17 times their covalent radii and 0.7 Å of both atoms' shortest: Fe–B 8.9 per nm² at 2.10–2.47 Å, Si–B 1.5 per nm² at 2.14 Å, Fe–Fe 32.8 per nm² at 2.27–3.02 Å, Si–Fe 14.9 per nm² at 2.40–2.82 Å", "magnetism": ["bulk Fe₃Si is ferromagnetic, with 2.1 to 2.6 µB on Fe and 6.5 µB for each formula unit, which came lowest from 10 collinear starts in VASP's r²SCAN before it was relaxed, by 89 meV for each magnetic atom; longer and non-collinear orders weren't tried, and the real crystal's may differ", "in our DFT code's spheres, which differ from VASP's, its magnetic atoms nearest the interface have 2.4 to 2.9 µB on Fe, against 2.7 to 2.8 µB on Fe at the bare face; inside the slab they have 2.2 to 2.6 µB on Fe", "with spins started as in the bulk, the joined cell has 258.8 µB, and its parts 264.4"], "moments_of_the_structures_atoms_bohr_magnetons": [2.8, -0.19, 2.65, 2.37, -0.17, 2.43, 2.42, -0.18, 2.44, 2.44, -0.17, 2.42, 2.46, -0.18, 2.4, 2.38, -0.16, 2.41, 2.55, -0.16, 2.41, 2.8, -0.19, 2.65, 2.37, -0.17, 2.43, 2.43, -0.18, 2.44, 2.45, -0.18, 2.4, 2.4, -0.16, 2.42, 2.43, -0.16, 2.38, 2.38, -0.19, 2.08, 2.8, -0.19, 2.65, 2.37, -0.17, 2.43, 2.42, -0.18, 2.44, 2.45, -0.17, 2.42, 2.48, -0.18, 2.37, 2.45, -0.15, 2.39, 2.57, -0.11, 2.33, 2.8, -0.19, 2.65, 2.37, -0.17, 2.43, 2.42, -0.18, 2.44, 2.44, -0.17, 2.39, 2.42, -0.17, 2.43, 2.38, -0.16, 2.48, 2.37, -0.17, 2.26, 2.81, 2.61, 2.61, -0.1, 2.66, 2.16, 2.15, -0.08, 2.64, 2.2, 2.19, -0.08, 2.68, 2.03, 2.18, -0.08, 2.59, 2.47, 2.67, -0.08, 2.92, 2.65, 2.4, -0.04, 2.81, 2.61, 2.61, -0.11, 2.65, 2.16, 2.16, -0.08, 2.65, 2.24, 2.24, -0.08, 2.68, 2.1, 2.13, -0.08, 2.67, 2.12, 2.32, -0.07, 2.58, 2.37, 2.38, -0.11, 2.81, 2.61, 2.61, -0.11, 2.66, 2.15, 2.16, -0.08, 2.65, 2.22, 2.26, -0.08, 2.69, 2.22, 1.93, -0.07, 2.68, 2.55, 2.13, -0.07, 2.64, 2.48, 2.48, -0.09], "structure": {"cell_A": [[5.239, 4.028, 0.0], [-6.194, 8.056, 0.0], [0.0, 0.0, 35.84]], "symbols": "Fe B Fe Fe B Fe Fe B Fe Fe B Fe Fe B Fe Fe B Fe Fe B Fe Fe B Fe Fe B Fe Fe B Fe Fe B Fe Fe B Fe Fe B Fe Fe B Fe Fe B Fe Fe B Fe Fe B Fe Fe B Fe Fe B Fe Fe B Fe Fe B Fe Fe B Fe Fe B Fe Fe B Fe Fe B Fe Fe B Fe Fe B Fe Fe B Fe Fe Fe Fe Si Fe Fe Fe Si Fe Fe Fe Si Fe Fe Fe Si Fe Fe Fe Si Fe Fe Fe Si Fe Fe Fe Si Fe Fe Fe Si Fe Fe Fe Si Fe Fe Fe Si Fe Fe Fe Si Fe Fe Fe Si Fe Fe Fe Si Fe Fe Fe Si Fe Fe Fe Si Fe Fe Fe Si Fe Fe Fe Si Fe Fe Fe Si", "substrate_atoms": 84, "positions_from_the_learned_potential_A": [[-1.35, 7.5, 6.95], [-1.37, 5.35, 7.22], [0.71, 5.88, 7.48], [0.71, 8.03, 8.57], [-2.44, 4.53, 8.84], [-1.4, 6.41, 9.11], [0.67, 5.86, 10.19], [1.72, 7.73, 10.46], [-1.43, 4.24, 10.73], [-1.43, 6.38, 11.82], [0.65, 6.91, 12.09], [0.63, 4.76, 12.36], [-1.47, 4.21, 13.44], [-0.42, 6.09, 13.71], [1.66, 6.62, 13.98], [0.59, 4.73, 15.07], [-1.49, 5.26, 15.34], [-0.44, 7.14, 15.61], [1.63, 6.59, 16.69], [-2.56, 4.44, 16.96], [-0.48, 4.97, 17.23], [-5.52, 7.5, 6.95], [-0.3, 9.38, 7.22], [-3.46, 5.88, 7.48], [-3.46, 8.03, 8.57], [-1.37, 8.56, 8.84], [-0.32, 10.43, 9.11], [-3.49, 5.86, 10.19], [-2.44, 7.73, 10.46], [-0.36, 8.27, 10.73], [-0.36, 10.41, 11.82], [-3.52, 6.91, 12.09], [-3.54, 4.76, 12.36], [-0.4, 8.24, 13.44], [-4.59, 6.09, 13.71], [-2.5, 6.62, 13.98], [-3.57, 4.73, 15.07], [-0.42, 9.29, 15.34], [-4.61, 7.14, 15.61], [-2.54, 6.59, 16.69], [-1.49, 8.47, 16.96], [0.59, 9.0, 17.23], [1.74, 3.48, 6.95], [1.72, 1.32, 7.22], [-2.39, 9.91, 7.48], [3.81, 4.0, 8.57], [0.65, 0.5, 8.84], [1.7, 2.38, 9.11], [-2.42, 9.88, 10.19], [4.82, 3.71, 10.46], [-4.53, 8.27, 10.73], [1.66, 2.35, 11.82], [3.75, 2.88, 12.09], [-2.47, 8.79, 12.36], [-4.57, 8.24, 13.44], [2.68, 2.06, 13.71], [-1.43, 10.65, 13.98], [-2.5, 8.76, 15.07], [1.61, 1.24, 15.34], [2.66, 3.11, 15.61], [-1.47, 10.62, 16.69], [0.54, 0.41, 16.96], [-3.57, 9.0, 17.23], [-2.42, 3.48, 6.95], [2.79, 5.35, 7.22], [-0.36, 1.86, 7.48], [-0.36, 4.0, 8.57], [1.72, 4.53, 8.84], [2.77, 6.41, 9.11], [-0.4, 1.83, 10.19], [0.65, 3.71, 10.46], [2.74, 4.24, 10.73], [2.74, 6.38, 11.82], [-0.42, 2.88, 12.09], [-0.44, 0.73, 12.36], [2.7, 4.21, 13.44], [-1.49, 2.06, 13.71], [0.59, 2.59, 13.98], [-0.48, 0.7, 15.07], [2.68, 5.26, 15.34], [-1.51, 3.11, 15.61], [0.56, 2.56, 16.69], [1.61, 4.44, 16.96], [3.69, 4.97, 17.23], [0.57, 1.35, 28.89], [-4.08, 7.39, 28.89], [-1.62, 11.42, 28.89], [3.03, 5.38, 28.89], [3.19, 3.36, 26.92], [-0.82, 1.35, 26.92], [-4.24, 9.4, 26.92], [-5.47, 7.39, 26.92], [0.57, 1.35, 24.95], [-4.08, 7.39, 24.95], [-1.62, 11.42, 24.95], [-2.85, 9.4, 24.95], [3.19, 3.36, 22.97], [-0.82, 1.35, 22.97], [-4.24, 9.4, 22.97], [-5.47, 7.39, 22.97], [0.57, 1.35, 21.0], [-4.08, 7.39, 21.0], [-1.62, 11.42, 21.0], [3.03, 5.38, 21.0], [3.19, 3.36, 19.02], [-0.82, 1.35, 19.02], [-4.24, 9.4, 19.02], [-5.47, 7.39, 19.02], [0.25, 5.38, 28.89], [1.8, 3.36, 28.89], [-0.98, 3.36, 28.89], [-2.53, 5.38, 28.89], [-2.37, 3.36, 26.92], [-1.14, 5.38, 26.92], [1.64, 5.38, 26.92], [0.41, 3.36, 26.92], [0.25, 5.38, 24.95], [1.8, 3.36, 24.95], [-0.98, 3.36, 24.95], [3.03, 5.38, 24.95], [-2.37, 3.36, 22.97], [-1.14, 5.38, 22.97], [1.64, 5.38, 22.97], [0.41, 3.36, 22.97], [0.25, 5.38, 21.0], [1.8, 3.36, 21.0], [-0.98, 3.36, 21.0], [-2.53, 5.38, 21.0], [-2.37, 3.36, 19.02], [-1.14, 5.38, 19.02], [1.64, 5.38, 19.02], [0.41, 3.36, 19.02], [-0.07, 9.4, 28.89], [1.48, 7.39, 28.89], [-1.3, 7.39, 28.89], [-2.85, 9.4, 28.89], [-2.69, 7.39, 26.92], [-1.46, 9.4, 26.92], [-3.92, 5.38, 26.92], [0.09, 7.39, 26.92], [-0.07, 9.4, 24.95], [1.48, 7.39, 24.95], [-1.3, 7.39, 24.95], [-2.53, 5.38, 24.95], [-2.69, 7.39, 22.97], [-1.46, 9.4, 22.97], [-3.92, 5.38, 22.97], [0.09, 7.39, 22.97], [-0.07, 9.4, 21.0], [1.48, 7.39, 21.0], [-1.3, 7.39, 21.0], [-2.85, 9.4, 21.0], [-2.69, 7.39, 19.02], [-1.46, 9.4, 19.02], [-3.92, 5.38, 19.02], [0.09, 7.39, 19.02]], "relaxed_positions_A": [[-1.35, 7.5, 6.95], [-1.37, 5.35, 7.22], [0.71, 5.88, 7.48], [0.71, 8.03, 8.57], [-2.44, 4.53, 8.84], [-1.4, 6.41, 9.11], [0.67, 5.86, 10.19], [1.72, 7.73, 10.46], [-1.43, 4.24, 10.73], [-1.43, 6.38, 11.82], [0.65, 6.91, 12.09], [0.64, 4.75, 12.36], [-1.47, 4.22, 13.45], [-0.41, 6.1, 13.71], [1.67, 6.62, 13.98], [0.59, 4.73, 15.04], [-1.5, 5.26, 15.39], [-0.48, 7.14, 15.61], [1.62, 6.65, 16.72], [-2.52, 4.49, 16.96], [-0.34, 5.01, 17.19], [-5.52, 7.5, 6.95], [-0.3, 9.38, 7.22], [-3.46, 5.88, 7.48], [-3.46, 8.03, 8.57], [-1.37, 8.56, 8.84], [-0.32, 10.43, 9.11], [-3.49, 5.86, 10.19], [-2.44, 7.73, 10.46], [-0.36, 8.27, 10.73], [-0.36, 10.41, 11.82], [-3.52, 6.91, 12.09], [-3.53, 4.76, 12.35], [-0.39, 8.23, 13.43], [-4.58, 6.09, 13.72], [-2.49, 6.61, 13.99], [-3.56, 4.72, 15.05], [-0.4, 9.32, 15.26], [-4.58, 7.16, 15.61], [-2.55, 6.54, 16.8], [-1.48, 8.43, 17.0], [0.53, 9.0, 17.09], [1.74, 3.48, 6.95], [1.72, 1.32, 7.22], [-2.39, 9.91, 7.48], [3.81, 4.0, 8.57], [0.65, 0.5, 8.84], [1.7, 2.38, 9.11], [-2.42, 9.88, 10.19], [4.82, 3.71, 10.46], [-4.53, 8.27, 10.73], [1.66, 2.35, 11.82], [3.75, 2.88, 12.09], [-2.46, 8.78, 12.35], [-4.56, 8.25, 13.44], [2.69, 2.07, 13.71], [-1.43, 10.65, 13.98], [-2.49, 8.74, 15.02], [1.59, 1.25, 15.39], [2.65, 3.1, 15.63], [-1.45, 10.64, 16.69], [0.57, 0.51, 16.95], [-3.44, 9.01, 17.13], [-2.42, 3.48, 6.95], [2.79, 5.35, 7.22], [-0.36, 1.86, 7.48], [-0.36, 4.0, 8.57], [1.72, 4.53, 8.84], [2.77, 6.41, 9.11], [-0.4, 1.83, 10.19], [0.65, 3.71, 10.46], [2.74, 4.24, 10.73], [2.74, 6.38, 11.82], [-0.42, 2.88, 12.09], [-0.44, 0.73, 12.35], [2.71, 4.21, 13.44], [-1.47, 2.07, 13.7], [0.62, 2.6, 14.0], [-0.46, 0.71, 15.02], [2.66, 5.28, 15.3], [-1.47, 3.11, 15.63], [0.59, 2.56, 16.88], [1.7, 4.48, 16.91], [3.68, 5.03, 17.06], [0.75, 1.4, 28.94], [-3.9, 7.44, 28.94], [-1.44, 11.47, 28.94], [3.21, 5.43, 28.94], [3.37, 3.42, 26.96], [-0.64, 1.4, 26.96], [-4.06, 9.46, 26.96], [-5.29, 7.44, 26.96], [0.75, 1.4, 24.99], [-3.9, 7.44, 24.99], [-1.44, 11.47, 24.99], [-2.67, 9.46, 24.99], [3.39, 3.41, 22.96], [-0.68, 1.44, 23.06], [-4.01, 9.42, 23.0], [-5.32, 7.47, 22.98], [0.67, 1.46, 21.19], [-4.02, 7.45, 20.9], [-1.4, 11.42, 20.77], [3.22, 5.38, 21.05], [3.07, 3.21, 18.62], [-0.51, 1.11, 19.09], [-4.38, 9.32, 19.17], [-4.75, 7.13, 18.26], [0.43, 5.43, 28.94], [1.98, 3.42, 28.94], [-0.8, 3.42, 28.94], [-2.35, 5.43, 28.94], [-2.19, 3.42, 26.96], [-0.96, 5.43, 26.96], [1.82, 5.43, 26.96], [0.59, 3.42, 26.96], [0.43, 5.43, 24.99], [1.98, 3.42, 24.99], [-0.8, 3.42, 24.99], [3.21, 5.43, 24.99], [-2.21, 3.44, 23.0], [-0.92, 5.44, 23.01], [1.83, 5.41, 23.0], [0.63, 3.4, 22.97], [0.5, 5.38, 21.03], [2.05, 3.39, 20.9], [-0.89, 3.4, 20.98], [-2.44, 5.52, 21.21], [-1.75, 3.13, 18.36], [-1.21, 5.3, 19.28], [1.85, 5.45, 18.88], [0.53, 3.46, 19.11], [0.11, 9.46, 28.94], [1.66, 7.44, 28.94], [-1.12, 7.44, 28.94], [-2.67, 9.46, 28.94], [-2.51, 7.44, 26.96], [-1.28, 9.46, 26.96], [-3.74, 5.43, 26.96], [0.27, 7.44, 26.96], [0.11, 9.46, 24.99], [1.66, 7.44, 24.99], [-1.12, 7.44, 24.99], [-2.35, 5.43, 24.99], [-2.51, 7.44, 22.97], [-1.28, 9.47, 22.96], [-3.79, 5.42, 23.03], [0.3, 7.42, 22.94], [0.14, 9.39, 21.01], [1.81, 7.42, 20.77], [-1.06, 7.38, 20.94], [-2.63, 9.38, 20.95], [-2.47, 7.51, 19.04], [-1.18, 9.52, 18.89], [-3.56, 5.2, 19.06], [0.17, 7.27, 18.8]], "largest_force_eV_per_A": 0.069}, "run_times": ["structure search with the learned potential PET-MAD and D3 (156 atoms): 128 s on 16 vCPUs (AMD EPYC).", "r²SCAN+rVV10 relaxation of a slab in our DFT code, 4 runs (72 to 156 atoms): 270 to 4,032 s each on 16 vCPUs (AMD EPYC).", "r²SCAN+rVV10 single point of a slab in our DFT code (156 atoms): 469 s on 60 vCPUs (AMD EPYC).", "r²SCAN+rVV10 single point of a slab in our DFT code, 2 runs (72 to 84 atoms): 228 to 279 s each on 16 vCPUs (AMD EPYC)."]}